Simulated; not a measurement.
{"formula": "LaAl3", "space_group": "P6_3/mmc", "property": "relaxed structure and ground state", "method": {"name": "r²SCAN", "program": "ABINIT 10.8.3", "in_general": "The crystal is relaxed with density functional theory in ABINIT, a plane-wave PAW code, using r²SCAN, a meta-GGA functional, with spin. DFT starts from a learned potential's guess (PET-MAD or PET-OMat) where that lies near the starting structure, and from the starting structure too where the guess goes far. A few collinear magnetic orders are tried wherever a moment survives, and the relaxation keeps the starting symmetry unless such an order lowers it. All this is at 0 K, for perfectly ordered crystals, without zero-point energy, spin–orbit coupling, a Hubbard U or long-range dispersion forces. ABINIT's PAW files are the JTH set, which was made with PBE."}, "values": {"volume_Å3_per_atom": 22.49, "density_g_per_cm3": 4.06, "formation_energy_eV_per_atom": -0.492, "band_gap_eV": 0.0, "magnetic_order": "none"}, "structure": {"cell": {"a": 6.74, "c": 4.574}, "sites": [["La", "2c", "1/3", "2/3", 0.25], ["Al", "6h", 0.8641, 0.7282, 0.25]], "relaxed_in": "r²SCAN", "starting_structure": "a calculated one from the Materials Project", "before_relaxation": {"space_group": "P6_3/mmc", "cell": {"a": 6.695, "c": 4.622}, "sites": [["La", "2c", "1/3", "2/3", 0.25], ["Al", "6h", 0.8645, 0.729, 0.25]]}}, "notes_on_the_results": {"notes": ["Relaxed LaAl₃: space group P6_3/mmc, 8 atoms in the primitive cell, 22.49 Å³ per atom, 4.06 g/cm³", "Neighbours: La has 12 Al (6 at 3.25 and 6 at 3.39 Å) [distorted anticuboctahedron]. Al has 6 Al (2 at 2.75 and 4 at 2.78 Å) and 4 La (2 at 3.25 and 2 at 3.39 Å).", "Formation energy: −0.492 eV per atom, from double hcp La (space group P6_3/mmc) and fcc Al (space group Fm-3m).", "Magnetism: no moments survive from a start with parallel spins.", "Band gap (r²SCAN): none, so it is a metal. The density of states at the Fermi level, averaged over about 0.1 eV, is 0.38 per eV per atom."]}, "run_times": {"this_calculation": ["ABINIT, r²SCAN single point, 2 runs (8 atoms): 1.8 min (324 k-points) and 1.8 min (36 k-points, spin-polarised, light settings) on 16 vCPUs (AMD EPYC).", "The learned potential PET-OMat, finite-difference Hessian to precondition DFT's relaxation, 2 runs (8 atoms): 9 s each on 4 vCPUs (AMD EPYC).", "ABINIT, r²SCAN relaxation, 2 runs (8 atoms, 5 steps): 6.7 min (175 k-points) and 8.1 min (324 k-points) on 16 vCPUs (AMD EPYC).", "ABINIT, r²SCAN single point with band energies (8 atoms, 324 k-points, bands at 78 k-points): 2.9 min on 16 vCPUs (AMD EPYC).", "Together these used 5.7 vCPU-hours."]}}